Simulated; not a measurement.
{"formula": "AuSn", "space_group": "Pnma", "property": "optical response and colour of a metal", "method": {"name": "r²SCAN", "program": "dft", "known_error": "In our tests on 21 metals, its reflectance near 633 nm missed the measured one by 4 percentage points in the median, but by 19 to 28 in copper, TiN and AuAl₂, and in an earlier test by 38 in VN."}, "notes": ["The spectrum is that of independent particles, without local fields or spin–orbit coupling. The free electrons' damping isn't calculated, but taken as 0.1 eV. The transitions between bands are smeared by 0.1 eV, and their lifetimes, which would smooth peaks and dips, are left out.", "A reflectance is a flat surface's at normal incidence, and the colour is that of its mirror reflection in daylight. They and ε are means over polarisations. The film is free-standing and has that mean ε, and the sunlight is AM1.5G. The sphere is far smaller than the wavelength, and a value for a range is a mean over photon energy.", "r²SCAN puts the filled d bands of Au too high, so any transitions from them begin too low, in a true metal by some tenths of an eV.", "The lowest plasmon is taken as the first energy at which ε₁ rises through zero with an ε₂ under 2, or under 5 if that zero is sharp. The strongest peak of energy loss can lie far higher. Over 8 eV ε₁ often grazes zero, so the plasmon can be many eV wide, and another zero could have counted. Its energy hasn't been tested against measurement."], "values": {"unscreened_plasma_energy_of_free_electrons_eV": 7.81, "least_unscreened_plasma_energy_over_polarisations_eV": 7.71, "polarisation_of_plasmon_and_onset": "none, as they are those of the mean ε", "lowest_plasmon_eV": 11.42, "interband_onset_eV": null, "reflectance_percent": {"450 nm": 77, "550 nm": 77, "633 nm": 75, "650 nm": 75}, "permittivity_at_633_nm": {"ε1": -22, "ε2": 27}, "interband_ε2": {"0.5 eV": 115, "0.75 eV": 52, "1 eV": 32, "1.25 eV": 30, "1.5 eV": 29, "2 eV": 26, "3 eV": 9.3, "5 eV": 4.5}, "plasmonic_quality_−ε1/ε2_at_633_nm": 0.79, "colour_CIELAB": {"L*": 90, "a*": -1, "b*": 0, "C*": 1}, "sunlight_absorbed_by_an_opaque_piece_percent": 20, "daylight_through_a_10_nm_film_percent": 15, "width_of_hyperbolic_range_eV": 0.0, "absorption_of_a_small_sphere_in_water_um2_per_um3": {"400 to 700 nm": 9.1, "700 to 1350 nm": 2.4}, "mean_interband_ε2_from_800_to_2500_nm": 45}, "structure": {"cell": {"a": 8.609, "b": 3.639, "c": 5.614}, "sites": [["Au", "4c", 0.0908, 0.25, 0.1654], ["Sn", "4c", 0.1516, 0.25, 0.6585]], "relaxed_in": "r²SCAN", "starting_structure": "a calculated one from the Alexandria database"}, "ground_state": {"method": "r²SCAN", "program": "dft", "energy_above_hull_meV_per_atom": 32, "magnetic_order": "none"}, "notes_on_the_results": {"notes": ["The free electrons' plasma energy is 7.81 eV (7.8 along a, 8.0 along b and 7.7 along c). With the transitions between bands, the lowest plasmon lies at 11.42 eV, where the mean ε₁ rises through zero and ε₂, with the free electrons' part, is 1.2.", "The mean ε₂ of the transitions between bands is already over 1 at 0.3 eV, the lowest energy that is looked at, so no onset is given. A clear window, in which it stays under 1 just above the plasmon, is looked for only where the plasmon lies under 5 eV.", "At 633 nm, depending on the polarisation, it reflects 74% along a, 77% along b and 75% along c, a contrast of 3 points.", "The absorption of a small sphere of it in water has no strong, clear peak between 0.5 and 5 eV, but rises to 121 μm² per μm³ by 5 eV. The sphere's plasmon needs ε₁ near −3.5 and a small ε₂.", "The remaining notes are on the crystal's structure and ground state.", "The crystal lies 32 meV per atom above another structure of this formula, a measured one (COD 1510301) in space group P6_3/mmc."]}, "run_times": {"this_property": ["r²SCAN single point with independent-particle optics (8 atoms, 336 k-points, 51 empty bands): 34 min on 4 vCPUs (AMD EPYC)."]}}